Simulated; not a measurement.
{"material": "amorphous Mg₀.₈Si₀.₂O₁.₂ on GaN", "family": "amorphous insulators on GaN and silicon carbide", "design": {"channel": "GaN", "host": "Mg", "guest": "Si", "share": 0.2, "nitrogen": 0}, "what": "one periodic stack of amorphous Mg₀.₈Si₀.₂O₁.₂ and GaN(0001), with two interfaces", "formula": "Ga120Mg48H18N120O81Si12", "method": "Quenched from the melt with the learned potential PET-MAD, and partly relaxed in r²SCAN with the channel's inner planes held. The barriers use this stack's line-up, HSE06 edges for the channel, and dielectric-dependent PBE0 edges for the vibrating glass. The channel is two mirrored halves, whose backs are capped with hydrogen and face each other across a gap.", "check_against_measurements": {"summary": "Barriers for holes were compared with 18 photoemission values from three groups, mostly of simple oxides on GaN. A change of insulator within one group's values was 0.63 eV off, against 1.03 eV for predicting no change, but among the metal oxides alone it was hardly better than predicting no change. Barriers for electrons failed the same check (1.6 eV off, no better than no change), and oxynitrides, the interface's own dipole and the other properties are unchecked.", "properties": {"barrier for holes": {"bar": "missed, with an error in a change of 0.63 eV, where 0.5 was allowed and predicting no change gives 1.03", "least_change_taken_as_resolved": "0.65 eV"}}, "failed": {"barrier for electrons": "an error in a change of 1.63 eV, against a bar of 0.50 and 1.60 for predicting no change"}}, "known_limit": "Against 12 measured cases on GaN and SiC, ten of this method's conduction edges were within about 0.8 eV, as often high as low. MgO's was about 3 eV too low, and that of an oxide of Al and Ti 1.5 eV too high. So a change in the barrier for electrons between insulators was no better than predicting none.", "caveats": ["By our own rule, a cell is partly crystallised if its cations' strongest Bragg peak is over half a perfect crystal's. Glassy ones have 0.15 to 0.4 of it, and some lie between.", "The hybrid's gaps of these glasses can miss those of real films by about 2 eV either way. Silica's is 9.9 eV against a measured 8.9 (Afanas'ev and Stesmans, 2000), and MgO's barriers on GaN are 2.3 eV for holes and 0.1 for electrons, against a measured 1.2 and 2.8 (Supardan and colleagues, 2019)."], "why_null": "On GaN, this method put the conduction edge about 3 eV too low for MgO, and 1.5 eV too high for an oxide of Al and Ti, so it gives no barrier for electrons for insulators like those.", "against_photoemission": "This very pair wasn't compared. In the check's MgO on GaN, the insulator's conduction edge over the channel's valence edge is 2.91 eV below one group's measured value, and the barrier for holes is 1.12 eV above one group's measured value. This design may miss by another amount.", "quench_ps": 13.8, "partly_crystallised": false, "strongest_bragg_peak_of_the_cations": 0.43, "barriers_ev": {"electrons": null, "holes": 1.376}, "r2scan_gap_at_one_k_point_ev": 1.582, "largest_force_left_ev_angstrom": 0.038, "structure_from_learned_potential": {"lattice_angstrom": [[9.567, 5.524, 0.0], [-9.567, 5.524, 0.0], [0.0, 0.0, 46.145]], "sites_fractional": [["Ga", 0.0008, 0.5028, 0.61], ["Ga", 0.1687, 0.8342, 0.606], ["Ga", 0.0014, 0.9986, 0.607], ["Ga", 0.1667, 0.3336, 0.6092], ["Ga", 0.3354, 0.6685, 0.6072], ["Ga", 0.3337, 0.1666, 0.6091], ["Ga", 0.4972, 0.4981, 0.607], ["Ga", 0.6663, 0.8337, 0.6088], ["Ga", 0.5037, 0.0014, 0.6087], ["Ga", 0.665, 0.3315, 0.6077], ["Ga", 0.8333, 0.6676, 0.6049], ["Ga", 0.8359, 0.1718, 0.6073], ["N", 0.1658, 0.6669, 0.5941], ["N", 0.3355, 0.0007, 0.5945], ["N", 0.166, 0.1655, 0.5948], ["N", 0.3314, 0.4989, 0.5936], ["N", 0.5033, 0.8357, 0.5938], ["N", 0.4988, 0.3315, 0.5938], ["N", 0.666, 0.6676, 0.594], ["N", 0.8356, 0.0005, 0.595], ["N", 0.6674, 0.1675, 0.5935], ["N", 0.8332, 0.4997, 0.5944], ["N", 0.0016, 0.8346, 0.5931], ["N", 0.0031, 0.3385, 0.5944], ["Ga", 0.1662, 0.6658, 0.5517], ["Ga", 0.3344, 0.0008, 0.5519], ["Ga", 0.1671, 0.1672, 0.552], ["Ga", 0.3327, 0.4995, 0.5517], ["Ga", 0.5005, 0.8339, 0.5518], ["Ga", 0.4998, 0.3329, 0.5517], ["Ga", 0.6658, 0.6669, 0.5515], ["Ga", 0.8333, 0.9999, 0.552], ["Ga", 0.6665, 0.1666, 0.5516], ["Ga", 0.8336, 0.499, 0.5517], ["Ga", 0.0006, 0.834, 0.5508], ["Ga", 0.001, 0.3346, 0.5521], ["N", 0.0, 0.5, 0.5379], ["N", 0.1667, 0.8333, 0.5379], ["N", 0.0, 0.0, 0.5379], ["N", 0.1667, 0.3333, 0.5379], ["N", 0.3333, 0.6667, 0.5379], ["N", 0.3333, 0.1667, 0.5379], ["N", 0.5, 0.5, 0.5379], ["N", 0.6667, 0.8333, 0.5379], ["N", 0.5, 0.0, 0.5379], ["N", 0.6667, 0.3333, 0.5379], ["N", 0.8333, 0.6667, 0.5379], ["N", 0.8333, 0.1667, 0.5379], ["Ga", 0.0, 0.5, 0.4955], ["Ga", 0.1667, 0.8333, 0.4955], ["Ga", 0.0, 0.0, 0.4955], ["Ga", 0.1667, 0.3333, 0.4955], ["Ga", 0.3333, 0.6667, 0.4955], ["Ga", 0.3333, 0.1667, 0.4955], ["Ga", 0.5, 0.5, 0.4955], ["Ga", 0.6667, 0.8333, 0.4955], ["Ga", 0.5, 0.0, 0.4955], ["Ga", 0.6667, 0.3333, 0.4955], ["Ga", 0.8333, 0.6667, 0.4955], ["Ga", 0.8333, 0.1667, 0.4955], ["N", 0.1667, 0.6667, 0.4816], ["N", 0.3333, 1.0, 0.4816], ["N", 0.1667, 0.1667, 0.4816], ["N", 0.3333, 0.5, 0.4816], ["N", 0.5, 0.8333, 0.4816], ["N", 0.5, 0.3333, 0.4816], ["N", 0.6667, 0.6667, 0.4816], ["N", 0.8333, 1.0, 0.4816], ["N", 0.6667, 0.1667, 0.4816], ["N", 0.8333, 0.5, 0.4816], ["N", 0.0, 0.8333, 0.4816], ["N", 1.0, 0.3333, 0.4816], ["Ga", 0.1667, 0.6667, 0.4392], ["Ga", 0.3333, 1.0, 0.4392], ["Ga", 0.1667, 0.1667, 0.4392], ["Ga", 0.3333, 0.5, 0.4392], ["Ga", 0.5, 0.8333, 0.4392], ["Ga", 0.5, 0.3333, 0.4392], ["Ga", 0.6667, 0.6667, 0.4392], ["Ga", 0.8333, 1.0, 0.4392], ["Ga", 0.6667, 0.1667, 0.4392], ["Ga", 0.8333, 0.5, 0.4392], ["Ga", 0.0, 0.8333, 0.4392], ["Ga", 1.0, 0.3333, 0.4392], ["N", 0.0, 0.5, 0.4253], ["N", 0.1667, 0.8333, 0.4253], ["N", 0.0, 0.0, 0.4253], ["N", 0.1667, 0.3333, 0.4253], ["N", 0.3333, 0.6667, 0.4253], ["N", 0.3333, 0.1667, 0.4253], ["N", 0.5, 0.5, 0.4253], ["N", 0.6667, 0.8333, 0.4253], ["N", 0.5, 0.0, 0.4253], ["N", 0.6667, 0.3333, 0.4253], ["N", 0.8333, 0.6667, 0.4253], ["N", 0.8333, 0.1667, 0.4253], ["Ga", 0.0, 0.5, 0.3829], ["Ga", 0.1667, 0.8333, 0.3829], ["Ga", 0.0, 0.0, 0.3829], ["Ga", 0.1667, 0.3333, 0.3829], ["Ga", 0.3333, 0.6667, 0.3829], ["Ga", 0.3333, 0.1667, 0.3829], ["Ga", 0.5, 0.5, 0.3829], ["Ga", 0.6667, 0.8333, 0.3829], ["Ga", 0.5, 0.0, 0.3829], ["Ga", 0.6667, 0.3333, 0.3829], ["Ga", 0.8333, 0.6667, 0.3829], ["Ga", 0.8333, 0.1667, 0.3829], ["N", 0.1667, 0.6667, 0.369], ["N", 0.3333, 1.0, 0.369], ["N", 0.1667, 0.1667, 0.369], ["N", 0.3333, 0.5, 0.369], ["N", 0.5, 0.8333, 0.369], ["N", 0.5, 0.3333, 0.369], ["N", 0.6667, 0.6667, 0.369], ["N", 0.8333, 1.0, 0.369], ["N", 0.6667, 0.1667, 0.369], ["N", 0.8333, 0.5, 0.369], ["N", 0.0, 0.8333, 0.369], ["N", 1.0, 0.3333, 0.369], ["H", 0.3333, 1.0, 0.3469], ["H", 0.1667, 0.1667, 0.3469], ["H", 0.3333, 0.5, 0.3469], ["H", 0.5, 0.8333, 0.3469], ["H", 0.6667, 0.6667, 0.3469], ["H", 0.6667, 0.1667, 0.3469], ["H", 0.8333, 0.5, 0.3469], ["H", 0.0, 0.8333, 0.3469], ["H", 1.0, 0.3333, 0.3469], ["Ga", 0.0036, 0.5026, 0.9999], ["Ga", 0.1674, 0.8338, 0.0036], ["Ga", 0.0058, 0.0016, 0.0002], ["Ga", 0.1663, 0.3341, 0.9998], ["Ga", 0.3358, 0.6684, 0.0012], ["Ga", 0.3342, 0.1667, 0.0026], ["Ga", 0.4999, 0.5035, 0.0007], ["Ga", 0.6686, 0.8329, 0.9973], ["Ga", 0.4992, 0.9987, 0.999], ["Ga", 0.6683, 0.3343, 0.0025], ["Ga", 0.8337, 0.6665, 1.0], ["Ga", 0.8353, 0.1766, 0.9991], ["N", 0.1685, 0.6683, 0.015], ["N", 0.336, 0.0013, 0.0151], ["N", 0.1672, 0.1672, 0.0143], ["N", 0.332, 0.4987, 0.0145], ["N", 0.5058, 0.8363, 0.0137], ["N", 0.5006, 0.3347, 0.014], ["N", 0.6685, 0.6692, 0.0139], ["N", 0.8379, 0.006, 0.0105], ["N", 0.6666, 0.1657, 0.0138], ["N", 0.8352, 0.5013, 0.0143], ["N", 0.9984, 0.8344, 0.0144], ["N", 0.001, 0.3347, 0.0141], ["Ga", 0.1669, 0.6661, 0.0568], ["Ga", 0.3345, 0.0002, 0.057], ["Ga", 0.1663, 0.1669, 0.0567], ["Ga", 0.3331, 0.4997, 0.0564], ["Ga", 0.5012, 0.8339, 0.0558], ["Ga", 0.5002, 0.3341, 0.0567], ["Ga", 0.667, 0.6675, 0.056], ["Ga", 0.8335, 0.0007, 0.0552], ["Ga", 0.6666, 0.1658, 0.0563], ["Ga", 0.8344, 0.5008, 0.0565], ["Ga", 0.9992, 0.8333, 0.0568], ["Ga", 0.0002, 0.3336, 0.0562], ["N", 0.0, 0.5, 0.0702], ["N", 0.1667, 0.8333, 0.0702], ["N", 0.0, 0.0, 0.0702], ["N", 0.1667, 0.3333, 0.0702], ["N", 0.3333, 0.6667, 0.0702], ["N", 0.3333, 0.1667, 0.0702], ["N", 0.5, 0.5, 0.0702], ["N", 0.6667, 0.8333, 0.0702], ["N", 0.5, 0.0, 0.0702], ["N", 0.6667, 0.3333, 0.0702], ["N", 0.8333, 0.6667, 0.0702], ["N", 0.8333, 0.1667, 0.0702], ["Ga", 0.0, 0.5, 0.1126], ["Ga", 0.1667, 0.8333, 0.1126], ["Ga", 0.0, 0.0, 0.1126], ["Ga", 0.1667, 0.3333, 0.1126], ["Ga", 0.3333, 0.6667, 0.1126], ["Ga", 0.3333, 0.1667, 0.1126], ["Ga", 0.5, 0.5, 0.1126], ["Ga", 0.6667, 0.8333, 0.1126], ["Ga", 0.5, 0.0, 0.1126], ["Ga", 0.6667, 0.3333, 0.1126], ["Ga", 0.8333, 0.6667, 0.1126], ["Ga", 0.8333, 0.1667, 0.1126], ["N", 0.1667, 0.6667, 0.1264], ["N", 0.3333, 1.0, 0.1264], ["N", 0.1667, 0.1667, 0.1264], ["N", 0.3333, 0.5, 0.1264], ["N", 0.5, 0.8333, 0.1264], ["N", 0.5, 0.3333, 0.1264], ["N", 0.6667, 0.6667, 0.1264], ["N", 0.8333, 1.0, 0.1264], ["N", 0.6667, 0.1667, 0.1264], ["N", 0.8333, 0.5, 0.1264], ["N", 0.0, 0.8333, 0.1264], ["N", 1.0, 0.3333, 0.1264], ["Ga", 0.1667, 0.6667, 0.1688], ["Ga", 0.3333, 1.0, 0.1688], ["Ga", 0.1667, 0.1667, 0.1688], ["Ga", 0.3333, 0.5, 0.1688], ["Ga", 0.5, 0.8333, 0.1688], ["Ga", 0.5, 0.3333, 0.1688], ["Ga", 0.6667, 0.6667, 0.1688], ["Ga", 0.8333, 1.0, 0.1688], ["Ga", 0.6667, 0.1667, 0.1688], ["Ga", 0.8333, 0.5, 0.1688], ["Ga", 0.0, 0.8333, 0.1688], ["Ga", 1.0, 0.3333, 0.1688], ["N", 0.0, 0.5, 0.1827], ["N", 0.1667, 0.8333, 0.1827], ["N", 0.0, 0.0, 0.1827], ["N", 0.1667, 0.3333, 0.1827], ["N", 0.3333, 0.6667, 0.1827], ["N", 0.3333, 0.1667, 0.1827], ["N", 0.5, 0.5, 0.1827], ["N", 0.6667, 0.8333, 0.1827], ["N", 0.5, 0.0, 0.1827], ["N", 0.6667, 0.3333, 0.1827], ["N", 0.8333, 0.6667, 0.1827], ["N", 0.8333, 0.1667, 0.1827], ["Ga", 0.0, 0.5, 0.2251], ["Ga", 0.1667, 0.8333, 0.2251], ["Ga", 0.0, 0.0, 0.2251], ["Ga", 0.1667, 0.3333, 0.2251], ["Ga", 0.3333, 0.6667, 0.2251], ["Ga", 0.3333, 0.1667, 0.2251], ["Ga", 0.5, 0.5, 0.2251], ["Ga", 0.6667, 0.8333, 0.2251], ["Ga", 0.5, 0.0, 0.2251], ["Ga", 0.6667, 0.3333, 0.2251], ["Ga", 0.8333, 0.6667, 0.2251], ["Ga", 0.8333, 0.1667, 0.2251], ["N", 0.1667, 0.6667, 0.239], ["N", 0.3333, 1.0, 0.239], ["N", 0.1667, 0.1667, 0.239], ["N", 0.3333, 0.5, 0.239], ["N", 0.5, 0.8333, 0.239], ["N", 0.5, 0.3333, 0.239], ["N", 0.6667, 0.6667, 0.239], ["N", 0.8333, 1.0, 0.239], ["N", 0.6667, 0.1667, 0.239], ["N", 0.8333, 0.5, 0.239], ["N", 0.0, 0.8333, 0.239], ["N", 1.0, 0.3333, 0.239], ["H", 0.3333, 1.0, 0.2611], ["H", 0.1667, 0.1667, 0.2611], ["H", 0.3333, 0.5, 0.2611], ["H", 0.5, 0.8333, 0.2611], ["H", 0.6667, 0.6667, 0.2611], ["H", 0.6667, 0.1667, 0.2611], ["H", 0.8333, 0.5, 0.2611], ["H", 0.0, 0.8333, 0.2611], ["H", 1.0, 0.3333, 0.2611], ["O", 0.6002, 0.131, 0.7558], ["Mg", 0.2901, 0.5529, 0.7823], ["Mg", 0.6964, 0.2537, 0.8796], ["Mg", 0.466, 0.9374, 0.8196], ["O", 0.8086, 0.939, 0.7598], ["O", 0.5018, 0.5033, 0.9609], ["O", 0.4904, 0.0011, 0.9595], ["O", 0.3569, 0.0347, 0.8074], ["Mg", 0.3464, 0.0419, 0.8488], ["Mg", 0.1893, 0.673, 0.6711], ["O", 0.9965, 0.5141, 0.6503], ["O", 0.0103, 0.5051, 0.9609], ["O", 0.8517, 0.7203, 0.8496], ["O", 0.993, 0.766, 0.6937], ["Si", 0.5471, 0.4413, 0.8885], ["Mg", 0.3447, 0.0051, 0.6693], ["O", 0.1058, 0.4962, 0.8088], ["O", 0.6902, 0.5309, 0.6928], ["O", 0.0398, 0.001, 0.9546], ["Si", 0.8167, 0.7994, 0.7636], ["O", 0.8321, 0.2981, 0.6991], ["O", 0.8361, 0.212, 0.9564], ["Si", 0.3139, 0.795, 0.7646], ["O", 0.9059, 0.008, 0.8587], ["Mg", 0.4659, 0.1661, 0.7767], ["Si", 0.9342, 0.6548, 0.8316], ["Mg", 0.8381, 0.5936, 0.8863], ["O", 0.4383, 0.4491, 0.865], ["O", 0.6818, 0.8332, 0.9574], ["Mg", 0.6657, 0.5029, 0.9439], ["O", 0.7016, 0.6555, 0.7458], ["O", 0.6558, 0.4099, 0.8698], ["Mg", 0.7173, 0.5362, 0.7816], ["O", 0.8246, 0.1859, 0.871], ["Mg", 0.3724, 0.3716, 0.7772], ["O", 0.3886, 0.5206, 0.7499], ["Mg", 0.3416, 0.8264, 0.9386], ["O", 0.3389, 0.86, 0.8574], ["O", 0.5637, 0.725, 0.8515], ["O", 0.0578, 0.2276, 0.8983], ["O", 0.3151, 0.4942, 0.9156], ["Si", 0.9058, 0.1118, 0.8844], ["O", 0.4638, 0.845, 0.7488], ["O", 0.3132, 0.1471, 0.9616], ["Si", 0.3562, 0.1965, 0.7151], ["O", 0.3014, 0.5833, 0.8566], ["Mg", 0.4861, 0.6637, 0.9369], ["Mg", 0.3235, 0.6153, 0.7224], ["O", 0.3609, 0.2167, 0.7494], ["Si", 0.8443, 0.1602, 0.7108], ["O", 0.1633, 0.8503, 0.9633], ["Mg", 0.8467, 0.8291, 0.9365], ["O", 0.3729, 0.3341, 0.6979], ["O", 0.4126, 0.5233, 0.8103], ["O", 0.8394, 0.1753, 0.6466], ["O", 0.9966, 0.9651, 0.6519], ["Mg", 0.8179, 0.4989, 0.666], ["Si", 0.0823, 0.3373, 0.8114], ["Mg", 0.0057, 0.6586, 0.9388], ["O", 0.1981, 0.6354, 0.7542], ["O", 0.1757, 0.6901, 0.9164], ["O", 0.6751, 0.8356, 0.6494], ["O", 0.8465, 0.4988, 0.7539], ["Mg", 0.9979, 0.17, 0.9392], ["Mg", 0.8337, 0.0105, 0.6645], ["O", 0.022, 0.6387, 0.8593], ["Mg", 0.4305, 0.7664, 0.877], ["Mg", 0.4953, 0.8258, 0.6707], ["Mg", 0.1807, 0.5307, 0.9383], ["Mg", 0.1976, 0.671, 0.8343], ["Mg", 0.3318, 0.5058, 0.6677], ["O", 0.3299, 0.1624, 0.6489], ["O", 0.491, 0.6565, 0.6936], ["O", 0.9687, 0.1512, 0.6935], ["Mg", 0.6773, 0.1724, 0.6671], ["O", 0.8319, 0.4389, 0.917], ["O", 0.6647, 0.3309, 0.6481], ["O", 0.3393, 0.6751, 0.6462], ["O", 0.837, 0.0146, 0.9141], ["O", 0.1571, 0.318, 0.9602], ["O", 0.4672, 0.32, 0.9132], ["Mg", 0.6616, 0.9881, 0.7673], ["O", 0.1666, 0.3265, 0.7832], ["O", 0.9622, 0.8127, 0.7509], ["O", 0.4735, 0.1595, 0.7008], ["O", 0.1838, 0.5144, 0.6923], ["O", 0.6907, 0.0302, 0.6988], ["O", 0.3395, 0.6718, 0.9622], ["Mg", 0.5308, 0.5453, 0.7222], ["Mg", 0.4702, 0.1503, 0.935], ["Mg", 0.6405, 0.6554, 0.6679], ["O", 0.1477, 0.8352, 0.6476], ["O", 0.4949, 0.4949, 0.6465], ["O", 0.0577, 0.7315, 0.8071], ["Mg", 0.6325, 0.3519, 0.8281], ["O", 0.6526, 0.1758, 0.9186], ["O", 0.0657, 0.0392, 0.7968], ["Mg", 0.3351, 0.3583, 0.9395], ["O", 0.9621, 0.778, 0.908], ["Si", 0.435, 0.5725, 0.843], ["O", 0.342, 0.8504, 0.6935], ["O", 0.8552, 0.6878, 0.646], ["Mg", 0.771, 0.3037, 0.7436], ["O", 0.2076, 0.0627, 0.7033], ["O", 0.8372, 0.665, 0.9599], ["O", 0.51, 0.0068, 0.6486], ["O", 0.9202, 0.2196, 0.8058], ["Si", 0.7721, 0.3052, 0.9392], ["O", 0.7784, 0.7372, 0.7963], ["O", 0.1665, 0.3261, 0.6491], ["Mg", 0.1682, 0.8159, 0.887], ["Mg", 0.1674, 0.1716, 0.6723], ["Mg", 0.2166, 0.3993, 0.8791], ["O", 0.4964, 0.8274, 0.9147], ["Mg", 0.6517, 0.9851, 0.9337], ["O", 0.8217, 0.5068, 0.8163], ["Mg", 0.9802, 0.1256, 0.7732], ["O", 0.5936, 0.1648, 0.8427], ["O", 0.651, 0.9582, 0.8108], ["O", 0.5458, 0.361, 0.7923], ["Mg", 0.5061, 0.3411, 0.6672], ["Mg", 0.7581, 0.135, 0.8305], ["O", 0.3335, 0.7639, 0.7987], ["O", 0.6678, 0.3326, 0.9614], ["Si", 0.9996, 0.8179, 0.6605], ["O", 0.8677, 0.1866, 0.7451], ["Mg", 0.8409, 0.6305, 0.724], ["Mg", 0.0937, 0.1015, 0.8358], ["Mg", 0.0149, 0.5675, 0.7792], ["Mg", 0.0206, 0.3584, 0.6715], ["Mg", 0.1233, 0.8894, 0.7256], ["Mg", 0.7296, 0.8313, 0.8266], ["O", 0.2545, 0.8993, 0.7562], ["O", 0.6553, 0.5839, 0.906], ["O", 0.1589, 0.9915, 0.8597], ["O", 0.2697, 0.9944, 0.9181], ["Mg", 0.1566, 0.9307, 0.7917], ["Si", 0.1881, 0.9947, 0.9474], ["Mg", 0.4913, 0.9992, 0.7217], ["Mg", 0.9687, 0.8828, 0.8732], ["O", 0.1374, 0.2994, 0.841]]}, "structure_after_r2scan": {"lattice_angstrom": [[9.567, 5.524, 0.0], [-9.567, 5.524, 0.0], [0.0, 0.0, 46.145]], "sites_fractional": [["Ga", 0.0007, 0.5013, 0.6098], ["Ga", 0.1685, 0.833, 0.606], ["Ga", 0.0013, 0.9968, 0.6072], ["Ga", 0.1669, 0.3321, 0.6092], ["Ga", 0.3355, 0.6671, 0.607], ["Ga", 0.3338, 0.1654, 0.6093], ["Ga", 0.4973, 0.4964, 0.6071], ["Ga", 0.6662, 0.8317, 0.609], ["Ga", 0.5039, 0.0, 0.6087], ["Ga", 0.6649, 0.3297, 0.6076], ["Ga", 0.8332, 0.6661, 0.6048], ["Ga", 0.8359, 0.1701, 0.6072], ["N", 0.166, 0.6659, 0.594], ["N", 0.3355, 0.9994, 0.5945], ["N", 0.1659, 0.164, 0.5948], ["N", 0.3316, 0.4976, 0.5936], ["N", 0.5036, 0.8345, 0.5938], ["N", 0.499, 0.3302, 0.5938], ["N", 0.666, 0.6661, 0.5939], ["N", 0.8355, 0.9987, 0.5949], ["N", 0.6676, 0.1661, 0.5935], ["N", 0.8331, 0.4983, 0.5942], ["N", 0.0017, 0.8334, 0.593], ["N", 0.0033, 0.3372, 0.5944], ["Ga", 0.1662, 0.6658, 0.5518], ["Ga", 0.3345, 0.0007, 0.5521], ["Ga", 0.167, 0.167, 0.5522], ["Ga", 0.3326, 0.4994, 0.5518], ["Ga", 0.5007, 0.834, 0.5519], ["Ga", 0.4998, 0.3327, 0.5519], ["Ga", 0.6658, 0.6668, 0.5516], ["Ga", 0.8333, 0.9997, 0.5521], ["Ga", 0.6664, 0.1664, 0.5517], ["Ga", 0.8335, 0.4988, 0.5518], ["Ga", 0.0006, 0.834, 0.5509], ["Ga", 0.0011, 0.3345, 0.5523], ["N", 0.0, 0.5, 0.5379], ["N", 0.1667, 0.8333, 0.5379], ["N", 0.0, 0.0, 0.5379], ["N", 0.1667, 0.3333, 0.5379], ["N", 0.3333, 0.6667, 0.5379], ["N", 0.3333, 0.1667, 0.5379], ["N", 0.5, 0.5, 0.5379], ["N", 0.6667, 0.8333, 0.5379], ["N", 0.5, 0.0, 0.5379], ["N", 0.6667, 0.3333, 0.5379], ["N", 0.8333, 0.6667, 0.5379], ["N", 0.8333, 0.1667, 0.5379], ["Ga", 0.0, 0.5, 0.4955], ["Ga", 0.1667, 0.8333, 0.4955], ["Ga", 0.0, 0.0, 0.4955], ["Ga", 0.1667, 0.3333, 0.4955], ["Ga", 0.3333, 0.6667, 0.4955], ["Ga", 0.3333, 0.1667, 0.4955], ["Ga", 0.5, 0.5, 0.4955], ["Ga", 0.6667, 0.8333, 0.4955], ["Ga", 0.5, 0.0, 0.4955], ["Ga", 0.6667, 0.3333, 0.4955], ["Ga", 0.8333, 0.6667, 0.4955], ["Ga", 0.8333, 0.1667, 0.4955], ["N", 0.1667, 0.6667, 0.4816], ["N", 0.3333, 1.0, 0.4816], ["N", 0.1667, 0.1667, 0.4816], ["N", 0.3333, 0.5, 0.4816], ["N", 0.5, 0.8333, 0.4816], ["N", 0.5, 0.3333, 0.4816], ["N", 0.6667, 0.6667, 0.4816], ["N", 0.8333, 1.0, 0.4816], ["N", 0.6667, 0.1667, 0.4816], ["N", 0.8333, 0.5, 0.4816], ["N", 0.0, 0.8333, 0.4816], ["N", 1.0, 0.3333, 0.4816], ["Ga", 0.1667, 0.6667, 0.4392], ["Ga", 0.3333, 1.0, 0.4392], ["Ga", 0.1667, 0.1667, 0.4392], ["Ga", 0.3333, 0.5, 0.4392], ["Ga", 0.5, 0.8333, 0.4392], ["Ga", 0.5, 0.3333, 0.4392], ["Ga", 0.6667, 0.6667, 0.4392], ["Ga", 0.8333, 1.0, 0.4392], ["Ga", 0.6667, 0.1667, 0.4392], ["Ga", 0.8333, 0.5, 0.4392], ["Ga", 0.0, 0.8333, 0.4392], ["Ga", 1.0, 0.3333, 0.4392], ["N", 0.0, 0.5, 0.4253], ["N", 0.1667, 0.8333, 0.4253], ["N", 0.0, 0.0, 0.4253], ["N", 0.1667, 0.3333, 0.4253], ["N", 0.3333, 0.6667, 0.4253], ["N", 0.3333, 0.1667, 0.4253], ["N", 0.5, 0.5, 0.4253], ["N", 0.6667, 0.8333, 0.4253], ["N", 0.5, 0.0, 0.4253], ["N", 0.6667, 0.3333, 0.4253], ["N", 0.8333, 0.6667, 0.4253], ["N", 0.8333, 0.1667, 0.4253], ["Ga", 0.0, 0.5, 0.3829], ["Ga", 0.1667, 0.8333, 0.3829], ["Ga", 0.0, 0.0, 0.3829], ["Ga", 0.1667, 0.3333, 0.3829], ["Ga", 0.3333, 0.6667, 0.3829], ["Ga", 0.3333, 0.1667, 0.3829], ["Ga", 0.5, 0.5, 0.3829], ["Ga", 0.6667, 0.8333, 0.3829], ["Ga", 0.5, 0.0, 0.3829], ["Ga", 0.6667, 0.3333, 0.3829], ["Ga", 0.8333, 0.6667, 0.3829], ["Ga", 0.8333, 0.1667, 0.3829], ["N", 0.1667, 0.6667, 0.369], ["N", 0.3333, 1.0, 0.369], ["N", 0.1667, 0.1667, 0.369], ["N", 0.3333, 0.5, 0.369], ["N", 0.5, 0.8333, 0.369], ["N", 0.5, 0.3333, 0.369], ["N", 0.6667, 0.6667, 0.369], ["N", 0.8333, 1.0, 0.369], ["N", 0.6667, 0.1667, 0.369], ["N", 0.8333, 0.5, 0.369], ["N", 0.0, 0.8333, 0.369], ["N", 1.0, 0.3333, 0.369], ["H", 0.3333, 1.0, 0.3469], ["H", 0.1667, 0.1667, 0.3469], ["H", 0.3333, 0.5, 0.3469], ["H", 0.5, 0.8333, 0.3469], ["H", 0.6667, 0.6667, 0.3469], ["H", 0.6667, 0.1667, 0.3469], ["H", 0.8333, 0.5, 0.3469], ["H", 0.0, 0.8333, 0.3469], ["H", 1.0, 0.3333, 0.3469], ["Ga", 0.0022, 0.5024, 0.9998], ["Ga", 0.1653, 0.8328, 0.0034], ["Ga", 0.0039, 0.0007, 0.9998], ["Ga", 0.1641, 0.3332, 0.9996], ["Ga", 0.3335, 0.6674, 0.0008], ["Ga", 0.3319, 0.1657, 0.0023], ["Ga", 0.4975, 0.5027, 0.0005], ["Ga", 0.6658, 0.8317, 0.9971], ["Ga", 0.4966, 0.9976, 0.9987], ["Ga", 0.6659, 0.3334, 0.0025], ["Ga", 0.8312, 0.6655, 0.9997], ["Ga", 0.833, 0.1766, 0.999], ["N", 0.1672, 0.6683, 0.0151], ["N", 0.3338, 0.0006, 0.015], ["N", 0.1652, 0.1662, 0.0143], ["N", 0.33, 0.4981, 0.0144], ["N", 0.5036, 0.8356, 0.0136], ["N", 0.4984, 0.3339, 0.014], ["N", 0.6664, 0.6684, 0.0139], ["N", 0.8362, 0.0058, 0.0104], ["N", 0.6643, 0.1649, 0.0137], ["N", 0.8333, 0.5005, 0.0143], ["N", 0.9965, 0.8338, 0.0143], ["N", 0.9991, 0.3343, 0.0142], ["Ga", 0.1668, 0.6662, 0.0567], ["Ga", 0.3344, 0.0001, 0.0568], ["Ga", 0.1661, 0.1668, 0.0565], ["Ga", 0.3327, 0.4996, 0.0563], ["Ga", 0.5009, 0.8338, 0.0556], ["Ga", 0.4999, 0.334, 0.0565], ["Ga", 0.6667, 0.6674, 0.0559], ["Ga", 0.8333, 0.0007, 0.055], ["Ga", 0.6662, 0.1656, 0.0562], ["Ga", 0.8342, 0.5008, 0.0563], ["Ga", 0.9988, 0.8332, 0.0566], ["Ga", 0.0, 0.3336, 0.0561], ["N", 0.0, 0.5, 0.0702], ["N", 0.1667, 0.8333, 0.0702], ["N", 0.0, 0.0, 0.0702], ["N", 0.1667, 0.3333, 0.0702], ["N", 0.3333, 0.6667, 0.0702], ["N", 0.3333, 0.1667, 0.0702], ["N", 0.5, 0.5, 0.0702], ["N", 0.6667, 0.8333, 0.0702], ["N", 0.5, 0.0, 0.0702], ["N", 0.6667, 0.3333, 0.0702], ["N", 0.8333, 0.6667, 0.0702], ["N", 0.8333, 0.1667, 0.0702], ["Ga", 0.0, 0.5, 0.1126], ["Ga", 0.1667, 0.8333, 0.1126], ["Ga", 0.0, 0.0, 0.1126], ["Ga", 0.1667, 0.3333, 0.1126], ["Ga", 0.3333, 0.6667, 0.1126], ["Ga", 0.3333, 0.1667, 0.1126], ["Ga", 0.5, 0.5, 0.1126], ["Ga", 0.6667, 0.8333, 0.1126], ["Ga", 0.5, 0.0, 0.1126], ["Ga", 0.6667, 0.3333, 0.1126], ["Ga", 0.8333, 0.6667, 0.1126], ["Ga", 0.8333, 0.1667, 0.1126], ["N", 0.1667, 0.6667, 0.1264], ["N", 0.3333, 1.0, 0.1264], ["N", 0.1667, 0.1667, 0.1264], ["N", 0.3333, 0.5, 0.1264], ["N", 0.5, 0.8333, 0.1264], ["N", 0.5, 0.3333, 0.1264], ["N", 0.6667, 0.6667, 0.1264], ["N", 0.8333, 1.0, 0.1264], ["N", 0.6667, 0.1667, 0.1264], ["N", 0.8333, 0.5, 0.1264], ["N", 0.0, 0.8333, 0.1264], ["N", 1.0, 0.3333, 0.1264], ["Ga", 0.1667, 0.6667, 0.1688], ["Ga", 0.3333, 1.0, 0.1688], ["Ga", 0.1667, 0.1667, 0.1688], ["Ga", 0.3333, 0.5, 0.1688], ["Ga", 0.5, 0.8333, 0.1688], ["Ga", 0.5, 0.3333, 0.1688], ["Ga", 0.6667, 0.6667, 0.1688], ["Ga", 0.8333, 1.0, 0.1688], ["Ga", 0.6667, 0.1667, 0.1688], ["Ga", 0.8333, 0.5, 0.1688], ["Ga", 0.0, 0.8333, 0.1688], ["Ga", 1.0, 0.3333, 0.1688], ["N", 0.0, 0.5, 0.1827], ["N", 0.1667, 0.8333, 0.1827], ["N", 0.0, 0.0, 0.1827], ["N", 0.1667, 0.3333, 0.1827], ["N", 0.3333, 0.6667, 0.1827], ["N", 0.3333, 0.1667, 0.1827], ["N", 0.5, 0.5, 0.1827], ["N", 0.6667, 0.8333, 0.1827], ["N", 0.5, 0.0, 0.1827], ["N", 0.6667, 0.3333, 0.1827], ["N", 0.8333, 0.6667, 0.1827], ["N", 0.8333, 0.1667, 0.1827], ["Ga", 0.0, 0.5, 0.2251], ["Ga", 0.1667, 0.8333, 0.2251], ["Ga", 0.0, 0.0, 0.2251], ["Ga", 0.1667, 0.3333, 0.2251], ["Ga", 0.3333, 0.6667, 0.2251], ["Ga", 0.3333, 0.1667, 0.2251], ["Ga", 0.5, 0.5, 0.2251], ["Ga", 0.6667, 0.8333, 0.2251], ["Ga", 0.5, 0.0, 0.2251], ["Ga", 0.6667, 0.3333, 0.2251], ["Ga", 0.8333, 0.6667, 0.2251], ["Ga", 0.8333, 0.1667, 0.2251], ["N", 0.1667, 0.6667, 0.239], ["N", 0.3333, 1.0, 0.239], ["N", 0.1667, 0.1667, 0.239], ["N", 0.3333, 0.5, 0.239], ["N", 0.5, 0.8333, 0.239], ["N", 0.5, 0.3333, 0.239], ["N", 0.6667, 0.6667, 0.239], ["N", 0.8333, 1.0, 0.239], ["N", 0.6667, 0.1667, 0.239], ["N", 0.8333, 0.5, 0.239], ["N", 0.0, 0.8333, 0.239], ["N", 1.0, 0.3333, 0.239], ["H", 0.3333, 1.0, 0.2611], ["H", 0.1667, 0.1667, 0.2611], ["H", 0.3333, 0.5, 0.2611], ["H", 0.5, 0.8333, 0.2611], ["H", 0.6667, 0.6667, 0.2611], ["H", 0.6667, 0.1667, 0.2611], ["H", 0.8333, 0.5, 0.2611], ["H", 0.0, 0.8333, 0.2611], ["H", 1.0, 0.3333, 0.2611], ["O", 0.5928, 0.1194, 0.7559], ["Mg", 0.2764, 0.5397, 0.7822], ["Mg", 0.6879, 0.2468, 0.8794], ["Mg", 0.4512, 0.9197, 0.8197], ["O", 0.7924, 0.9259, 0.7593], ["O", 0.4959, 0.4994, 0.9608], ["O", 0.4849, 0.9974, 0.9592], ["O", 0.348, 0.0226, 0.8073], ["Mg", 0.3432, 0.0364, 0.8487], ["Mg", 0.1896, 0.6709, 0.671], ["O", 0.9965, 0.5116, 0.65], ["O", 0.0106, 0.5072, 0.9611], ["O", 0.8414, 0.7153, 0.8491], ["O", 0.9895, 0.7632, 0.6933], ["Si", 0.5388, 0.4361, 0.8884], ["Mg", 0.344, 0.0016, 0.6692], ["O", 0.0923, 0.4843, 0.8087], ["O", 0.688, 0.5235, 0.6919], ["O", 0.0347, 0.9974, 0.9548], ["Si", 0.8015, 0.7865, 0.7632], ["O", 0.8305, 0.2931, 0.6989], ["O", 0.8313, 0.212, 0.9566], ["Si", 0.2993, 0.7831, 0.7644], ["O", 0.9015, 0.0034, 0.8594], ["Mg", 0.4592, 0.1565, 0.7772], ["Si", 0.9214, 0.646, 0.8315], ["Mg", 0.8291, 0.5883, 0.8862], ["O", 0.4295, 0.4402, 0.8646], ["O", 0.675, 0.8294, 0.9573], ["Mg", 0.6599, 0.4989, 0.9436], ["O", 0.688, 0.6409, 0.7455], ["O", 0.649, 0.4051, 0.8702], ["Mg", 0.7053, 0.524, 0.7816], ["O", 0.813, 0.1759, 0.8711], ["Mg", 0.3621, 0.3609, 0.7774], ["O", 0.3762, 0.5093, 0.7498], ["Mg", 0.3354, 0.8224, 0.9383], ["O", 0.3273, 0.8484, 0.8572], ["O", 0.5515, 0.7147, 0.8517], ["O", 0.0485, 0.2247, 0.8987], ["O", 0.3091, 0.4904, 0.9151], ["Si", 0.8982, 0.1063, 0.8846], ["O", 0.4496, 0.8333, 0.7487], ["O", 0.3082, 0.1434, 0.9616], ["Si", 0.3539, 0.19, 0.7151], ["O", 0.2889, 0.5722, 0.8562], ["Mg", 0.481, 0.6596, 0.9365], ["Mg", 0.3181, 0.6103, 0.7226], ["O", 0.3557, 0.2069, 0.7495], ["Si", 0.8451, 0.1567, 0.7107], ["O", 0.1592, 0.8478, 0.9632], ["Mg", 0.8395, 0.8256, 0.936], ["O", 0.375, 0.3305, 0.6984], ["O", 0.4027, 0.5146, 0.8101], ["O", 0.8393, 0.1725, 0.6464], ["O", 0.9957, 0.9621, 0.6514], ["Mg", 0.8189, 0.4962, 0.6659], ["Si", 0.0691, 0.3255, 0.8116], ["Mg", 0.9987, 0.654, 0.9383], ["O", 0.1855, 0.6238, 0.7538], ["O", 0.1699, 0.687, 0.916], ["O", 0.6742, 0.8318, 0.6494], ["O", 0.8354, 0.4874, 0.754], ["Mg", 0.9907, 0.1674, 0.9393], ["Mg", 0.8312, 0.0072, 0.6649], ["O", 0.0088, 0.6298, 0.8593], ["Mg", 0.4162, 0.7534, 0.8773], ["Mg", 0.4954, 0.8226, 0.6708], ["Mg", 0.1755, 0.5281, 0.9378], ["Mg", 0.1836, 0.6588, 0.8342], ["Mg", 0.3307, 0.5038, 0.6675], ["O", 0.3305, 0.1606, 0.6489], ["O", 0.4877, 0.6506, 0.6937], ["O", 0.9703, 0.1494, 0.6932], ["Mg", 0.6774, 0.1692, 0.6671], ["O", 0.8252, 0.4375, 0.9179], ["O", 0.6655, 0.3281, 0.6478], ["O", 0.3393, 0.6728, 0.646], ["O", 0.83, 0.0102, 0.9145], ["O", 0.1518, 0.3143, 0.9602], ["O", 0.4594, 0.3149, 0.9131], ["Mg", 0.6445, 0.9702, 0.768], ["O", 0.1548, 0.3143, 0.7837], ["O", 0.9466, 0.8025, 0.7498], ["O", 0.4712, 0.1532, 0.7009], ["O", 0.1824, 0.5116, 0.6918], ["O", 0.6931, 0.0259, 0.6981], ["O", 0.3347, 0.6683, 0.962], ["Mg", 0.5173, 0.5317, 0.7222], ["Mg", 0.4623, 0.1464, 0.9344], ["Mg", 0.6389, 0.6512, 0.6685], ["O", 0.1467, 0.8329, 0.6474], ["O", 0.4943, 0.4922, 0.6464], ["O", 0.0446, 0.721, 0.8069], ["Mg", 0.6205, 0.344, 0.8286], ["O", 0.646, 0.1724, 0.9186], ["O", 0.0531, 0.0259, 0.7969], ["Mg", 0.3287, 0.3548, 0.9392], ["O", 0.9537, 0.7724, 0.9079], ["Si", 0.4234, 0.5626, 0.8429], ["O", 0.3426, 0.8463, 0.6928], ["O", 0.8556, 0.6848, 0.6456], ["Mg", 0.7648, 0.2926, 0.744], ["O", 0.2051, 0.0579, 0.7029], ["O", 0.8308, 0.662, 0.9599], ["O", 0.5106, 0.0048, 0.6484], ["O", 0.9069, 0.2074, 0.8061], ["Si", 0.7638, 0.3008, 0.9392], ["O", 0.7642, 0.7243, 0.7958], ["O", 0.1667, 0.3244, 0.649], ["Mg", 0.1608, 0.8103, 0.8862], ["Mg", 0.1659, 0.1687, 0.6723], ["Mg", 0.2062, 0.391, 0.8789], ["O", 0.4884, 0.8218, 0.9144], ["Mg", 0.6438, 0.9791, 0.9331], ["O", 0.8083, 0.4976, 0.8166], ["Mg", 0.9673, 0.1137, 0.7736], ["O", 0.5801, 0.1565, 0.8434], ["O", 0.6374, 0.9449, 0.8113], ["O", 0.5341, 0.3499, 0.7927], ["Mg", 0.5086, 0.3399, 0.6676], ["Mg", 0.7442, 0.1227, 0.8307], ["O", 0.3185, 0.7506, 0.7984], ["O", 0.6603, 0.3282, 0.9616], ["Si", 0.9983, 0.8152, 0.6602], ["O", 0.8675, 0.1826, 0.7449], ["Mg", 0.8314, 0.6206, 0.724], ["Mg", 0.0861, 0.093, 0.8356], ["Mg", 0.0037, 0.5572, 0.7791], ["Mg", 0.0197, 0.3553, 0.6716], ["Mg", 0.1118, 0.8861, 0.726], ["Mg", 0.7174, 0.8165, 0.8268], ["O", 0.2397, 0.887, 0.7561], ["O", 0.6452, 0.5794, 0.906], ["O", 0.1529, 0.9827, 0.8595], ["O", 0.2625, 0.9915, 0.9179], ["Mg", 0.1477, 0.9208, 0.7925], ["Si", 0.1827, 0.9913, 0.9473], ["Mg", 0.4833, 0.9908, 0.7218], ["Mg", 0.9619, 0.8762, 0.873], ["O", 0.1255, 0.289, 0.8413]]}, "definitions": "The barrier for holes is the channel's valence edge less the insulator's, and that for electrons is the insulator's conduction edge less the channel's. By our own rule, the glass's valence edge passes over one filled level for every 20 anions, which in oxides usually puts it 0.2 to 0.7 eV under the highest, and with nitrogen can put it further. Its conduction edge passes over up to as many empty levels that are spread over fewer than ten atoms.", "run_times": ["r²SCAN and HSE06 on the channel's crystal (4 atoms): 11 s on 16 vCPUs (Intel Xeon).", "melt, quench and vibrations of the glass with PET-MAD, 6 runs (132 atoms): 2,830 to 3,625 s each on 4 vCPUs (AMD EPYC).", "r²SCAN relaxation of the glass in the DFT code, 6 runs (132 atoms): 139 to 285 s each on 16 vCPUs (AMD EPYC, Intel Xeon).", "levels of the glass in the DFT code, once with HSE06 and twice with dielectric-dependent PBE0, 6 runs (132 atoms): 309 to 537 s each on 16 vCPUs (AMD EPYC, Intel Xeon).", "melt and quench of the insulator on the channel with PET-MAD, 10 runs (309 atoms): 783 to 2,295 s each on 16 vCPUs (AMD EPYC, Intel Xeon).", "r²SCAN relaxation of the stack in the DFT code, 10 runs (399 atoms): 324 to 617 s each on 16 vCPUs (AMD EPYC, Intel Xeon)."]}